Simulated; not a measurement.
{"title": "A matched pair for the selective deposition of Ru: Ru(EtCp)₂, with OctPO₃H₂ as the inhibitor, on Ru(0001) and on Si₃N₄", "precursor": "Ru(EtCp)₂ [bis(ethylcyclopentadienyl)ruthenium]", "inhibitor": "OctPO₃H₂ [octylphosphonic acid]", "co-reactant": "H₂ [hydrogen]", "series": ["Selective deposition: Ru(EtCp)₂ [bis(ethylcyclopentadienyl)ruthenium], after each inhibitor, on two surfaces. The first is bare Ru(0001), and the second is amorphous Si₃N₄ with 4.3 NH₂ and 4.3 NH per nm²"], "method": "Plane-wave PAW DFT, on periodic slabs. Learned potentials quenched any glass and proposed the poses and paths, and r²SCAN+rVV10 refined the lowest, so it gives the structures, bond lengths and charges. The other functionals' energies are single points on those structures, with hybrids only where the slab has a gap. A lower pose or path may exist, and only a few sorts of first reaction were searched. On a layer those were up to three sorts at what is left of the surface, and one attack on the inhibitor.", "known_errors": "Such calculations failed our test of whether they predict a measured selectivity. A kinetic rule, which we fixed beforehand, turned their energies into a call of growth on one surface, on the other, or with no selectivity. It was right for 22 of 50 published cases (44%), where always saying “no selectivity” is right for 25. Of the 25 selective cases it got 6 and had 3 backwards, and it called 9 of the other 25 selective. Where all the functionals agreed it was right for 19 of 38. On 24 further cases it got 11, as does that same guess. This tests the slabs, the energies and that rule together, and says nothing of any one energy's accuracy. The simpler comparisons of rates that are given here weren't tested themselves, and neither they nor the methods' agreement should be read as a forecast of whether or where a film grows. Each surface is one small, ideal patch, which is taken to stay as it is. A rate is that of the most reactive site that was found, however scarce, so a face with few such sites can seem as reactive as one with many. Steps, grain boundaries, dirt, later reactions, the precursor's decomposition in the gas and the growth of nuclei are left out, so a ratio of first steps' rates isn't a film's selectivity. This method's transition states missed our check against measurements: r²SCAN+rVV10 put 18 of 19, mostly of small molecules on silicon and metals, lower against the gas than experiments do, and was off by 0.38 eV on average (76% of their mean size, or 3.7 decades in a rate at 250 °C), and rev-vdW-DF2 by 0.30 eV (59%). A second check judged r²SCAN+rVV10's mean errors by pass marks that we fixed beforehand. Its measurements are mostly of small molecules, and its desorptions mostly of weakly bound ones, near 200 K. The 55 free-energy barriers to desorption from metals were 22% off, mostly too high, which passes, but is no better than guessing one value for all (rev-vdW-DF2 was 30% off, mostly too low, and misses). Without Au and Ag r²SCAN+rVV10's error is 32%, which would miss. The 31 on bare oxides and graphite were 18% off, which passes (rev-vdW-DF2 was 29% off, and misses). The 20 prefactors of desorption were 1.5 decades off, mostly too high, which only just passes, but is no better than guessing one value for all. The 16 free-energy barriers to a first reaction on metals were 26% off, mostly too low, which misses (rev-vdW-DF2 was 26% off, mostly too low, and misses). The 14 free-energy barriers to a layer's decomposition on metals were 51% off, mostly too high, which misses, and is no better than guessing one value for all (rev-vdW-DF2 was 50% off, and misses). The worst was four times too high, in a perfect layer that left its fragments no free site, and 3 more layers gave no value. The 10 chances that a precursor reacts at a collision were 4.2 decades off, too high in 8, which misses, and is no better than guessing one value for all (rev-vdW-DF2 was 4.0 decades off, too high in 8, and misses). About half of those references are our estimates from the dose that saturates a face, whereas the calculation is for its best site. The 12 chances that H₂ or CH₄ reacts at a collision with a metal were 1.6 decades off, too high in 12, which passes (rev-vdW-DF2 was 1.0 decades off, too high in 10, and passes). The 43 full layers' densities were 27% off, which misses. On metals the outcome was right for 42 of 43 molecules that react on heating, and 18 of 27 that leave whole, which misses. Another 5 of its slowest cases hadn't ended. No rate was checked for a precursor of Mo, Ru or Hf, on a native oxide, or for any precursor on a layer. The Si₃N₄ slab isn't in its lowest form. The values here count from the slab as it was prepared, unless they say otherwise.", "definitions": "Energies are electronic ones, in eV, with no zero-point term. A binding energy, a top and a reaction energy count from the surface and the molecule apart, and are negative where they lie lower. A reaction's top is its highest saddle, or what stands in for one, and its products may lie higher still. Its barrier is that top above the whole molecule's bound state, as it's given. No barrier was searched between that state and the gas or a path's start, so the desorption barrier is taken as the binding's size. A reaction's values are those of the site where its path was followed, and its product may lie lower at another. A table of the fastest reaction's rates takes each method's own fastest at each temperature. But on a layer each reaction's way in from the gas was followed too, and gives the top where it's the harder step. A layer's loss counts from the intact layer, with any co-reactant apart. It's that of one of the better-held molecules, so a weaker one may go sooner, and the last ones later. A method that has no value for it is given r²SCAN+rVV10's in the fates. Those and the uptakes are a freshly dosed layer's, before any co-reactant. A star marks what is bound to the surface, and ·H a molecule or ligand that has taken up a hydrogen.", "rates": {"about": "Rates are by transition-state theory, from each named method's energies on r²SCAN+rVV10's structures, with a value for each temperature. The spread is the range of the methods' logarithms. rev-vdW-DF2 and optB88-vdW are close kin, so their agreement shows little. Gases are ideal, with their translation, rigid rotation, symmetry number and spin. Calculated vibrations are r²SCAN+rVV10's harmonic ones, of the whole molecule and of the surface's light atoms that it engages. A small imaginary one counts as real, and any under 50 cm⁻¹ is raised to that. Estimated vibrations come from a rule of ours, which turns a gas's rigid motions into soft vibrations and is fitted to calculated ones, so their prefactors are only typical ones. On 919 calculated states, most of them outside that fit, it misses the free energy's thermal part by 12% on average (about 13-fold in a rate at 280 °C), and by far more with bulky ligands, so it's shifted to match a like calculated state where there is one. For a bulky precursor that is bonded or reacting on an insulator's layer, that shift instead comes from fits of ours to how tightly its structure is held, made on about 4,000 calculated states. With each face left out in turn, they miss those states' thermal part by 5% on average (about threefold in a rate at 250 °C). They're less sure in the most crowded states, and at a top that is no saddle. On a conductor's layer the same fits are used, and are less sure, since they were made on insulators. They're corrected there by half of their mean miss on the clean face, for that precursor or else for others. Every site is taken to cover 0.2 nm², to match the calculated one, to ignore its neighbours and to trap each molecule that strikes it while it's empty. Desorption follows from that by detailed balance. “At once” marks a constant over kT/h, about 10¹³ s⁻¹, where this theory fails and no spread is given. A reaction's rate is how fast an unreacted site is converted for good, if that were its only reaction. A product can fall back until its by-product leaves, or until a further step uses it up, which is assumed to take a second. Only the time that a site spends unreacted is counted, so a rate can exceed that step's. A layer's group that leaves as a molecule counts as lost only once it's in the gas. An H atom that splits off an arriving molecule on a metal is assumed not to return. The rate includes the wait for a molecule, so it can't exceed the collisions, and methods that all reach that limit may still differ on the barrier. Tunnelling, other conformers and a weakly bound molecule's free gliding are left out, so the spread isn't the whole error. These are single steps on an ideal face, and not rates of growth.", "celsius": [150, 250, 350], "pressures_Pa": {"precursor": 10, "inhibitor": 100, "co-reactant": 100}}, "surfaces": {"Ru(0001)": {"is": "bare Ru(0001)", "work_function_eV": {"r²SCAN+rVV10": 5.15}}, "Si₃N₄": {"is": "amorphous Si₃N₄ with 4.3 NH₂ and 4.3 NH per nm²", "note": "This is one patch of 1.2 nm² of one glass, whose sites differ from each other and from other patches'. Its top has tetrahedra that share an edge, which may be unusually reactive.", "slab's_band_edges_from_the_vacuum_eV": {"r²SCAN+rVV10": {"highest_filled": -4.53, "lowest_empty": -0.76}, "HSE06-D3(BJ)": {"highest_filled": -5.15, "lowest_empty": -0.75}}}}, "precursor_on_the_clean_surfaces": {"Ru(0001)": {"cell": "1.01 nm², 64 atoms before the gas, 3×3 k-points and 510 eV", "doubts": ["Some of these results are doubtful; see the notes after them."], "whole_molecule": {"held_by": "3 bonds between its Ru and the face's Ru and 5 bonds between its C and the face's Ru", "shortest_distances_Å": {"its Ru to the face's Ru": 2.56, "its C to the face's Ru": 2.14}, "its_most_stretched_bond": "Ru–C, by 114%", "bader_charge_of_the_bound_molecule_e": -0.38, "binding_energy_eV": {"r²SCAN+rVV10": -3.15, "rev-vdW-DF2": -2.7, "optB88-vdW": -2.62, "spread": "0.53 eV (17%)"}, "vibrations": "calculated", "desorption": {"log10_prefactor_per_second_at_250_C": 18.1, "log10_rate_constant_per_second": {"r²SCAN+rVV10": [-20.3, -13.0, -8.0], "rev-vdW-DF2": [-15.0, -8.6, -4.3], "optB88-vdW": [-14.0, -7.9, -3.7], "spread": [6.3, 5.1, 4.3]}}}, "fastest_reaction_by_r²SCAN+rVV10_at_250_C": {"equation": "Ru(EtCp)₂ → C₁₄H₁₇Ru* + H*, by C–H scission", "doubts": ["Its top is the highest structure on the lowest way through all that DFT's search calculated, and may be no true saddle.", "Some of these results are doubtful; see the notes after them."], "sort": "scission of one of its C–H bonds", "lengths_at_its_top_Å": {"C–H, parting": 1.44}, "bader_charge_of_the_gas's_atoms_at_its_end_e": -0.59, "reaction_energy_eV": {"r²SCAN+rVV10": -3.94, "rev-vdW-DF2": -3.44, "optB88-vdW": -3.31, "spread": "0.63 eV (16%)"}, "vibrations": "calculated", "log10_prefactor_per_second_at_250_C": 13.0, "notes_on_the_results": {"doubts": ["An approximate top stands in for its transition state, so its rate is rough.", "On its path the molecule comes near its periodic image, so the values include that contact."]}}, "other_reactions": [{"equation": "Ru(EtCp)₂ → Ru(EtCp)* + EtCp*", "no_result": "DFT followed it, but its top, its product or its rate was unsound, so its values are left out. As calculated it wasn't clearly faster than those that are given, though it might be."}], "notes_on_the_results": {"doubts": ["The bound molecule comes within 2.3 Å of its periodic image, so its energy includes that contact.", "The bound molecule has a bond far longer than in the gas (Ru–C, by 114%), so it's only loosely called whole. Its binding, and the barriers that count from it, are those of a molecule that has already opened or partly come apart."]}}, "Si₃N₄": {"cell": "1.16 nm², 105 atoms before the gas, 1×1 k-points and 510 eV", "doubts": ["Some of these results are doubtful; see the notes after them."], "whole_molecule": {"held_by": "no bond or hydrogen bond, going by distances", "shortest_distances_Å": {"its H to the face's Si": 2.65}, "bader_charge_of_the_bound_molecule_e": -0.01, "binding_energy_eV": {"r²SCAN+rVV10": -0.91, "rev-vdW-DF2": -0.8, "optB88-vdW": -1.08, "HSE06-D3(BJ)": -1.05, "ωB97M-V": -1.04, "spread": "0.28 eV (31%)"}, "vibrations": "calculated", "desorption": {"log10_prefactor_per_second_at_250_C": 17.6, "log10_rate_constant_per_second": {"r²SCAN+rVV10": [8.0, 9.8, 11.0], "rev-vdW-DF2": [9.3, 10.9, 12.0], "optB88-vdW": [6.0, 8.2, 9.7], "HSE06-D3(BJ)": [6.3, 8.5, 9.9], "ωB97M-V": [6.5, 8.6, 10.0], "spread": [3.3, 2.7, 2.3]}}}, "fastest_reaction_by_r²SCAN+rVV10_at_250_C": {"equation": "N–H* + Ru(EtCp)₂ → N–Ru(EtCp)* + EtCpH", "doubts": ["Some of these results are doubtful; see the notes after them."], "sort": "exchange of its EtCp with the face's N–H", "lengths_at_its_top_Å": {"N–H, parting": 1.43, "H–C, forming": 1.29, "Ru–N, forming": 2.11}, "reaction_energy_with_the_by_product_in_the_gas_eV": {"r²SCAN+rVV10": 1.74, "rev-vdW-DF2": 1.67, "optB88-vdW": 1.47, "HSE06-D3(BJ)": 1.69, "ωB97M-V": 1.82, "spread": "0.35 eV (20%)"}, "desorption_barrier_of_the_by_product_eV": {"r²SCAN+rVV10": 0.66, "rev-vdW-DF2": 0.56, "optB88-vdW": 0.74, "HSE06-D3(BJ)": 0.54, "ωB97M-V": 0.48, "spread": "0.26 eV (39%)"}, "vibrations": "calculated", "log10_prefactor_per_second_at_250_C": 12.3, "notes_on_the_results": {"doubts": ["A stretch of its way has no located saddle, and a higher one may lie there.", "A path with a saddle 0.18 eV lower was passed over, for its poorer product or its other stages."]}}, "notes_on_the_results": {"doubts": ["The bound molecule comes within 2.7 Å of its periodic image, so its energy includes that contact."]}}}, "inhibitor_on_the_clean_surfaces": {"Ru(0001)": {"cell": "1.57 nm², 100 atoms before the gas, 3×3 k-points and 540 eV", "doubts": ["Some of these results are doubtful; see the notes after them."], "whole_molecule": {"held_by": "1 bond between its O and the face's Ru", "shortest_distances_Å": {"its O to the face's Ru": 2.14}, "its_most_stretched_bond": "O–H, by 3%", "bader_charge_of_the_bound_molecule_e": -0.1, "binding_energy_eV": {"r²SCAN+rVV10": -2.33, "rev-vdW-DF2": -1.88, "optB88-vdW": -2.06, "spread": "0.45 eV (19%)"}, "vibrations": "calculated", "desorption": {"log10_prefactor_per_second_at_250_C": 20.3, "log10_rate_constant_per_second": {"r²SCAN+rVV10": [-7.8, -2.4, 1.2], "rev-vdW-DF2": [-2.5, 1.9, 4.9], "optB88-vdW": [-4.6, 0.2, 3.4], "spread": [5.3, 4.3, 3.7]}}}, "fastest_reaction_by_r²SCAN+rVV10_at_250_C": {"equation": "OctPO₃H₂ → C₈H₁₈O₃P* + H*, by O–H scission", "doubts": ["Some of these results are doubtful; see the notes after them."], "sort": "scission of its O–H bond", "lengths_at_its_top_Å": {"O–H, parting": 1.24}, "bader_charge_of_the_gas's_atoms_at_its_end_e": -0.94, "reaction_energy_eV": {"r²SCAN+rVV10": -3.31, "rev-vdW-DF2": -2.7, "optB88-vdW": -2.87, "spread": "0.61 eV (18%)"}, "vibrations": "calculated", "log10_prefactor_per_second_at_250_C": 12.9, "notes_on_the_results": {"doubts": ["On its path the molecule comes near its periodic image, so the values include that contact."]}}, "other_reactions": [{"equation": "OctPO₃H₂ → C₈H₁₈O₃P* + H*, by C–H scission", "doubts": ["Some of these results are doubtful; see the notes after them."], "r²SCAN+rVV10": {"reaction_energy_eV": -2.84}, "notes_on_the_results": {"doubts": ["On its path the molecule comes near its periodic image, so the values include that contact.", "Its reaction energy is that of a lower form of the product, to which no way was calculated."]}}], "notes_on_the_results": {"doubts": ["The bound molecule comes within 2.5 Å of its periodic image, so its energy includes that contact."]}}, "Si₃N₄": {"cell": "2.33 nm², 210 atoms before the gas, 1×1 k-points and 540 eV", "whole_molecule": {"held_by": "2 hydrogen bonds between its H and the face's N and 1 hydrogen bond between its O and the face's H", "shortest_distances_Å": {"its H to the face's N": 1.41, "its O to the face's H": 1.77}, "its_most_stretched_bond": "O–H, by 15%", "bader_charge_of_the_bound_molecule_e": -0.19, "binding_energy_eV": {"r²SCAN+rVV10": -1.89, "rev-vdW-DF2": -1.73, "optB88-vdW": -2.02, "HSE06-D3(BJ)": -2.05, "ωB97M-V": -1.81, "spread": "0.32 eV (17%)"}, "vibrations": "calculated", "desorption": {"log10_prefactor_per_second_at_250_C": 22.0, "log10_rate_constant_per_second": {"r²SCAN+rVV10": [-0.4, 3.9, 6.8], "rev-vdW-DF2": [1.5, 5.4, 8.1], "optB88-vdW": [-2.0, 2.6, 5.7], "HSE06-D3(BJ)": [-2.4, 2.3, 5.5], "ωB97M-V": [0.5, 4.6, 7.4], "spread": [3.9, 3.1, 2.6]}}}, "fastest_reaction_by_r²SCAN+rVV10_at_250_C": {"equation": "NH₂* + OctPO₃H₂ → C₈H₁₈O₃P* + NH₃", "sort": "condensation of its O–H with the face's N–H group", "lengths_at_its_top_Å": {"O–H, parting": 1.95, "H–N, forming": 1.02, "Si–O, forming": 2.4}, "reaction_energy_with_the_by_product_in_the_gas_eV": {"r²SCAN+rVV10": -1.31, "rev-vdW-DF2": -1.15, "optB88-vdW": -1.46, "HSE06-D3(BJ)": -1.36, "ωB97M-V": -1.42, "spread": "0.31 eV (24%)"}, "desorption_barrier_of_the_by_product_eV": {"r²SCAN+rVV10": 0.89, "rev-vdW-DF2": 0.77, "optB88-vdW": 0.81, "HSE06-D3(BJ)": 0.88, "ωB97M-V": 0.75, "spread": "0.14 eV (16%)"}, "vibrations": "calculated", "log10_prefactor_per_second_at_250_C": 11.7, "notes_on_the_results": {"doubts": ["Bonds other than its own changed too, and the energies include that."]}}, "other_reactions": [{"equation": "OctPO₃H₂ → C₈H₁₈O₃P* + H*, by O–H scission, opening one of the face's Si–N bonds", "doubts": ["Some of these results are doubtful; see the notes after them."], "r²SCAN+rVV10": {"reaction_energy_eV": -2.08}, "notes_on_the_results": {"doubts": ["At 250 °C its product mostly falls back.", "One of its bonds parts where no saddle was located, so its saddle is that of another stage."]}}]}}, "inhibitor_layers": {"Ru(0001)": {"form": "a layer of PC₈H₁₈O₃ from OctPO₃H₂, held by O–Ru bonds (OctPO₃H₂ → PC₈H₁₈O₃* + ½ H₂)", "molecules_in_the_cell": 9, "molecules_per_nm2": 5.7, "height_Å": 14.0, "bonds_to_the_face": {"O–Ru": {"for_each_molecule": 2.4, "mean_Å": 2.17}}, "share_of_the_face_hidden_from_above": 1.0, "widest_opening_from_above_Å": 0.0, "widest_opening_with_one_missing_Å": 0.5, "energy_of_adding_the_first_eV": {"r²SCAN+rVV10": -2.76, "rev-vdW-DF2": -2.24, "optB88-vdW": -2.45, "spread": "0.52 eV (19%)"}, "loss_by_heat": {"equation": "3 PC₈H₁₈O₃* → P₂C₁₆H₃₅O₅* + PC₈H₁₇O₃* + H₂O*", "doubts": ["An acid's layer on a metal may also decompose by C–H scission, which wasn't searched, and so may go far sooner than this.", "Some of these results are doubtful; see the notes after them."], "reaction_energy_eV": {"r²SCAN+rVV10": 0.81, "rev-vdW-DF2": 0.71, "optB88-vdW": 0.69, "spread": "0.12 eV (15%)"}, "vibrations": "calculated and estimated", "log10_rate_of_crossing_its_top_per_molecule_per_second": {"r²SCAN+rVV10": [-4.5, -1.1, 1.3], "rev-vdW-DF2": [-1.8, 1.1, 3.1], "optB88-vdW": [-1.7, 1.2, 3.1], "spread": [2.8, 2.3, 1.8]}, "notes_on_the_results": {"doubts": ["By r²SCAN+rVV10 at 250 °C its product mostly falls back, so its rate of crossing is an upper limit on its decomposing by this path.", "Bonds changed as its surface was relaxed, so that may differ from its description.", "Bonds other than its own changed too, and the energies include that.", "In 3 PC₈H₁₈O₃* → P₂C₁₆H₃₅O₅* + PC₈H₁₇O₃* + H₂O* nothing was followed to the gas. Its products lie where the path ended, which may be far above their lowest places. So the molecule may decompose nearly as fast as it crosses that top."]}}, "loss_by_H₂": {"equation": "C₈H₁₈O₃P* + H₂ → OctPO₃H₂ + H* (one of its paths)", "doubts": ["Some of these results are doubtful; see the notes after them."], "note": "In r²SCAN+rVV10 its top is crossed far faster than this, and the rate is set by the escape of what leaves.", "reaction_energy_with_the_by_product_in_the_gas_eV": {"r²SCAN+rVV10": 2.97, "rev-vdW-DF2": 2.23, "optB88-vdW": 2.9, "spread": "0.74 eV (25%)"}, "vibrations": "calculated", "log10_rate_per_molecule_per_second": {"rev-vdW-DF2": [-12.9, -7.6, -4.0], "optB88-vdW": [-20.8, -14.0, -9.4]}, "notes_on_the_results": {"doubts": ["Another proposed path, which might be lower, came to nothing in DFT.", "This is of H₂'s binding. The face has rearranged under the bound molecule, in that 1 of its Ru–O bonds parted. The binding includes that, and no barrier to it was searched for.", "This is of H₂'s binding. The bound molecule has a bond far longer than in the gas (H–H, by 23%), so it's only loosely called whole."]}}}, "Si₃N₄": {"form": "a layer of PC₈H₁₈O₃ from OctPO₃H₂, held by O–Si bonds, in place of some of the face's NH₂ (OctPO₃H₂ + NH₂* → PC₈H₁₈O₃* + NH₃)", "molecules_in_the_cell": 5, "molecules_per_nm2": 4.3, "height_Å": 10.4, "bonds_to_the_face": {"O–Si": {"for_each_molecule": 1.0, "mean_Å": 1.64}}, "hydrogen_bonds": {"the face's N–H to its O": {"for_each_molecule": 0.8, "mean_Å": 1.86}}, "share_of_the_face_hidden_from_above": 1.0, "widest_opening_from_above_Å": 0.0, "widest_opening_with_one_missing_Å": 0.2, "face's_protons_left_in_the_cell": {"N–H": 6}, "energy_of_adding_the_first_eV": {"r²SCAN+rVV10": -1.85, "rev-vdW-DF2": -1.72, "optB88-vdW": -2.02, "HSE06-D3(BJ)": -2.02, "ωB97M-V": -1.92, "spread": "0.30 eV (16%)"}, "loss_by_heat": {"equation": "C₈H₁₈O₃P* + H* → C₈H₁₈ + HO₃P*", "doubts": ["Some of these results are doubtful; see the notes after them."], "reaction_energy_with_the_by_product_in_the_gas_eV": {"r²SCAN+rVV10": 3.24, "rev-vdW-DF2": 3.04, "optB88-vdW": 3.38, "HSE06-D3(BJ)": 3.36, "ωB97M-V": 3.31, "spread": "0.34 eV (10%)"}, "vibrations": "calculated", "log10_rate_per_molecule_per_second": {"r²SCAN+rVV10": [-19.3, -13.0, -8.7], "rev-vdW-DF2": [-17.9, -11.9, -7.8], "optB88-vdW": [-18.6, -11.9, -7.8], "HSE06-D3(BJ)": [-21.2, -14.5, -10.0], "ωB97M-V": [-20.7, -14.1, -9.7], "spread": [3.3, 2.6, 2.2]}, "notes_on_the_results": {"doubts": ["The layer is crowded, in that its weakest molecule gains 0.5 eV less than a lone one in r²SCAN+rVV10. Any one molecule's loss can relieve that, so a fast loss may only thin the layer."]}}, "loss_by_H₂": {"equation": "C₈H₁₈O₃P* + H₂ → OctPO₃H₂ + H*", "doubts": ["Some of these results are doubtful; see the notes after them."], "reaction_energy_with_the_by_product_in_the_gas_eV": {"r²SCAN+rVV10": 3.25, "rev-vdW-DF2": 3.04, "optB88-vdW": 3.64, "HSE06-D3(BJ)": 3.2, "ωB97M-V": 3.38, "spread": "0.60 eV (18%)"}, "vibrations": "calculated", "log10_rate_per_molecule_per_second": {"r²SCAN+rVV10": [-28.1, -21.7, -17.5], "rev-vdW-DF2": [-26.1, -20.2, -16.3], "optB88-vdW": [-32.5, -23.9, -18.1], "HSE06-D3(BJ)": [-28.0, -21.8, -17.6], "ωB97M-V": [-29.6, -22.8, -18.5], "spread": [6.4, 3.7, 2.2]}, "notes_on_the_results": {"doubts": ["This is of H₂'s binding. No bound state of the whole molecule was found.", "The layer is crowded, in that its weakest molecule gains 0.5 eV less than a lone one in r²SCAN+rVV10. Any one molecule's loss can relieve that, so a fast loss may only thin the layer."]}}}}, "precursor_on_a_full_layer": {"Ru(0001)": {"note": "These take the layer as given, though r²SCAN+rVV10 doesn't show it to stay at 350 °C.", "cell": "1.57 nm², with 370 atoms in the slab and its layer, 2×2 k-points and a cutoff of 540 eV", "doubts": ["Some of these results are doubtful; see the notes after them."], "not_searched": ["The clean face's reaction Ru(EtCp)₂ → Ru(EtCp)* + EtCp* wasn't searched here."], "whole_molecule": {"held_by": "no bond or hydrogen bond, going by distances", "shortest_distances_Å": {"its H to an inhibitor's H": 2.12}, "height_of_its_Ru_above_the_undisturbed_layer's_highest_heavy_atom_Å": 2.9, "bader_charge_of_the_bound_molecule_e": 0.01, "binding_energy_eV": {"r²SCAN+rVV10": -0.5, "rev-vdW-DF2": -0.49, "optB88-vdW": -0.74, "spread": "0.25 eV (50%)"}, "vibrations": "estimated", "desorption": {"log10_rate_constant_per_second": {"r²SCAN+rVV10": ["at once", "at once", "at once"], "rev-vdW-DF2": ["at once", "at once", "at once"], "optB88-vdW": [10.7, 12.2, "at once"]}}}, "notes_on_the_results": {"doubts": ["The search took the layer to a lower form. Relaxed alone in r²SCAN+rVV10, it lies 0.09 eV lower for the bound precursor, and that energy counts from it. No barrier to the layer's change was calculated."]}}, "Si₃N₄": {"cell": "1.16 nm², with 240 atoms in the slab and its layer, 1×1 k-points and a cutoff of 540 eV", "whole_molecule": {"held_by": "no bond or hydrogen bond, going by distances", "shortest_distances_Å": {"its Ru to an inhibitor's H": 3.09}, "height_of_its_Ru_above_the_undisturbed_layer's_highest_heavy_atom_Å": 1.9, "bader_charge_of_the_bound_molecule_e": 0.01, "binding_energy_eV": {"r²SCAN+rVV10": -0.62, "rev-vdW-DF2": -0.53, "optB88-vdW": -0.82, "HSE06-D3(BJ)": -0.6, "ωB97M-V": -0.73, "spread": "0.29 eV (47%)"}, "vibrations": "estimated", "desorption": {"log10_rate_constant_per_second": {"r²SCAN+rVV10": [12.2, "at once", "at once"], "rev-vdW-DF2": ["at once", "at once", "at once"], "optB88-vdW": [9.8, 11.4, 12.5], "HSE06-D3(BJ)": [12.4, "at once", "at once"], "ωB97M-V": [10.9, 12.3, "at once"]}}}}}, "precursor_on_a_layer_with_one_molecule_missing": {"Ru(0001)": {"note": "These take the layer as given, though r²SCAN+rVV10 doesn't show it to stay at 350 °C.", "cell": "1.57 nm², with 340 atoms in the slab and its layer, 2×2 k-points and a cutoff of 540 eV", "not_searched": ["The clean face's reaction Ru(EtCp)₂ → Ru(EtCp)* + EtCp* wasn't searched here."], "whole_molecule": {"held_by": "no bond or hydrogen bond, going by distances", "shortest_distances_Å": {"its H to an inhibitor's H": 2.1}, "height_of_its_Ru_above_the_undisturbed_layer's_highest_heavy_atom_Å": 0.5, "bader_charge_of_the_bound_molecule_e": 0.01, "binding_energy_eV": {"r²SCAN+rVV10": -0.62, "rev-vdW-DF2": -0.61, "optB88-vdW": -0.94, "spread": "0.33 eV (53%)"}, "vibrations": "estimated", "desorption": {"log10_rate_constant_per_second": {"r²SCAN+rVV10": [12.2, "at once", "at once"], "rev-vdW-DF2": [12.3, "at once", "at once"], "optB88-vdW": [8.4, 10.3, 11.5], "spread": [3.9, null, null]}}}, "fastest_reaction_by_r²SCAN+rVV10_at_250_C": {"equation": "[C₈H₁₈O₃P]H* + Ru(EtCp)₂ → [C₈H₁₈O₃P]Ru(EtCp)* + EtCpH, where the inhibitor's group is in square brackets", "doubts": ["Its way in between the inhibitors wasn't followed all the way from the gas, and may have a higher point.", "Some of these results are doubtful; see the notes after them."], "sort": "an attack at the inhibitor's own O–H", "lengths_at_its_top_Å": {"O–H, parting": 1.18, "H–C, forming": 1.41, "Ru–O, forming": 2.21}, "vibrations": "estimated", "log10_prefactor_per_second_at_250_C": 13.1, "notes_on_the_results": {"doubts": ["Its saddle wasn't followed down to the reactants and the products.", "The search met a form of the layer that lies 0.54 eV below the one that it was given, and its energies count from that."]}}, "notes_on_the_results": {"doubts": ["The search met a form of the layer that lies 0.54 eV below the one that it was given, and its energies count from that."]}}, "Si₃N₄": {"cell": "1.16 nm², with 213 atoms in the slab and its layer, 1×1 k-points and a cutoff of 540 eV", "whole_molecule": {"held_by": "no bond or hydrogen bond, going by distances", "shortest_distances_Å": {"its H to an inhibitor's H": 2.28}, "height_of_its_Ru_above_the_undisturbed_layer's_highest_heavy_atom_Å": 2.0, "bader_charge_of_the_bound_molecule_e": 0.01, "binding_energy_eV": {"r²SCAN+rVV10": -0.6, "rev-vdW-DF2": -0.55, "optB88-vdW": -0.86, "HSE06-D3(BJ)": -0.62, "ωB97M-V": -0.73, "spread": "0.31 eV (52%)"}, "vibrations": "estimated", "desorption": {"log10_rate_constant_per_second": {"r²SCAN+rVV10": [12.4, "at once", "at once"], "rev-vdW-DF2": ["at once", "at once", "at once"], "optB88-vdW": [9.4, 11.1, 12.2], "HSE06-D3(BJ)": [12.2, "at once", "at once"], "ωB97M-V": [10.8, 12.3, "at once"]}}}, "notes_on_the_results": {"doubts": ["The search met a form of the layer that lies 0.25 eV below the one that it was given, and its energies count from that."]}}}, "comparison": {"about": "These are calculated steps on ideal slabs, and no forecast of whether or where a film grows, even where the methods agree. A rule that we built on such steps called 22 of 50 published cases of selective deposition rightly (44%), where always saying “no selectivity” gets 25. What follows comes from the same states as the rates above. The precursor's uptake is how often an empty site gains it for at least a second. Where the bound molecule stays that long, every collision is assumed to count, less any that a calculated saddle before that state turns back. Otherwise it's the collisions times the chance of its likeliest reaction that leaves its central atom there. It has a range where a product can fall back or carry that atom off, or where the whole molecule, if it ignored its neighbours, would fill most sites but leaves within a second, as the further step that uses that state up takes a second or no time. Where r²SCAN+rVV10 has a by-product leave within that second, its calculated exit is the further step, and gives no range. By our own criterion the inhibitor stays where a lone molecule takes the layer's form within 100 s at 100 Pa, and then can't return to the gas within a second. A form that loses an H to a metal, or an acidic one to a bare metallic nitride's N or a metal's adsorbed O (whose hop to the metal is assumed), stays instead unless it's over 0.2 eV uphill in free energy, with that H adsorbed or gone as H₂ at 0.1 Pa, and always where we lack the H's energy. The layer is then taken to be complete, unless heat removes one of its molecules, or takes one over the top of a scission on a metal (other than a β hydrogen's), within a second, which may only thin it, and the precursor then has no rate. Nor has it where a form that wouldn't last crosses such a top, or loses one of two fragments other than H, sooner than it returns to the gas. Otherwise, where no form stays the surface is taken to be clean, though a few molecules may still break there, and where only another form does, whose layer wasn't calculated, the precursor has no rate. A layer is full by our own cut-off on what a further molecule gains, and a missing molecule's site is as it was before the inhibitor came. Further bonds, cross-links and reactions of a molecule's leftover ligands are left out, and only a few sorts of loss were searched. A form that has given off a by-product is assumed not to return, though on a hydroxylated oxide it might, by taking a neighbouring OH's proton.", "the_inhibitor's_fate": {"Ru(0001)": {"note": "These leave out a possible way of decomposing, which wasn't searched.", "r²SCAN+rVV10": ["stays", "stays", "thins or decomposes"], "rev-vdW-DF2": ["stays", "thins or decomposes", "thins or decomposes"], "optB88-vdW": ["stays", "thins or decomposes", "thins or decomposes"]}, "Si₃N₄": {"r²SCAN+rVV10": ["stays", "stays", "stays"], "rev-vdW-DF2": ["stays", "stays", "stays"], "optB88-vdW": ["stays", "stays", "stays"], "HSE06-D3(BJ)": ["stays", "stays", "stays"], "ωB97M-V": ["stays", "stays", "stays"]}}, "log10_of_the_precursor's_uptake_on_Ru(0001)_over_that_on_Si₃N₄": {"without the inhibitor": {"r²SCAN+rVV10": [24.2, 20.6, 18.1], "rev-vdW-DF2": [24.3, 20.7, 18.2], "optB88-vdW": [20.4, 17.5, 15.5], "spread": [3.9, 3.2, 2.7]}}, "at_250_C": {"the inhibitor": "By r²SCAN+rVV10, on Ru(0001) the inhibitor stays, and on Si₃N₄ it stays. On Ru(0001) heat breaks up a better-held molecule of the layer in very roughly 10^1 s (3 PC₈H₁₈O₃* → P₂C₁₆H₃₅O₅* + PC₈H₁₇O₃* + H₂O*, +0.8 eV), though its fragments may rejoin. What that leaves can differ from the calculated gap. On Ru(0001) the layer may decompose far sooner than calculated, by a scission that wasn't searched. By rev-vdW-DF2 and optB88-vdW, on Ru(0001) it thins or decomposes. The film's own surface is like Ru(0001), so in this model further doses of the inhibitor would fare on the film as they do there.", "without the inhibitor": "By r²SCAN+rVV10, on Ru(0001) the precursor binds by 3.2 eV and stays, and is assumed to be taken up at every collision, which is an upper limit, as any barrier on its way in is left out. On Ru(0001) its bound state already has a bond far longer than in the gas, and so is partly reacted. On Si₃N₄ the precursor is taken up by reacting (N–H* + Ru(EtCp)₂ → N–Ru(EtCp)* + EtCpH), at under 10^-10 s⁻¹. On Si₃N₄ part of that reaction's way has no calculated top, so the rate may be too high. On Si₃N₄ that reaction may have an easier way than the one that is given, so the rate may be too low. Its calculated uptake is at least tenfold faster on Ru(0001) by all 3 methods."}}, "run_times": {"about": "Measured hours of all the calculations that this pair draws on, most of which other records share. A card is a GPU.", "programs": ["dft", "dft", "PET-MAD-S 1.6.0", "dft-python", "simple-dftd3 1.7"], "r²SCAN+rVV10": {"core_hours": 6165.61, "card_hours": 0.31}, "rev-vdW-DF2": {"core_hours": 543.54}, "optB88-vdW": {"core_hours": 599.6}, "HSE06-D3(BJ)": {"core_hours": 142.1, "card_hours": 0.04}, "ωB97M-V": {"core_hours": 458.21, "card_hours": 0.07}, "searches, and other runs": {"core_hours": 2106.58, "card_hours": 0.36}}}